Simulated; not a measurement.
{"formula": "Cu2CdGeSe3S", "space_group": "Cm", "property": "point defect", "of": {"defect": "Cd vacancy"}, "method": {"name": "DD-RSH-CAM supercell at one k-point, with the atoms held where r²SCAN left them after a search in PBEsol, and corrected for its size", "program": "VASP 6.6.1, with our DFT code for the band gap and the permittivities, and pydefect 0.10.1 for the correction"}, "notes": ["Those differ slightly, which adds to the error of any difference between the runs, and can by itself fail a check.", "Charges from +2 to −2 were calculated, in a supercell of 48 atoms whose images lie 10.5 Å apart. There, at one mean-value k-point, away from Γ, VASP relaxed 15 defect structures with PBEsol, and then, with r²SCAN, the best at each charge that the defect held. A relaxation stops, often at its first step in the second functional, once it is predicted to gain under 4 meV more in the first or 8 meV in the second, and that gain is counted. One that runs out of steps may have up to 50 meV left. The size correction (after Kumagai and Oba) uses a static permittivity of 11.6 to 12.0 by axis, from our DFT code's perturbation theory with r²SCAN. That functional gives this crystal a direct gap of only 0.30 eV, so the permittivity is a rough one, from a coarse k-mesh that avoids the points of high symmetry.", "At a charge of 0 or above, the vacancy's holes can bond the anions around it in many ways. So further starting structures brought those anions together, or moved one towards the empty site. The most promising new structures, if any, were also relaxed in r²SCAN, and count where it finds them clearly lower. A still lower one isn't ruled out.", "A shallow level's depth isn't the hybrid's own, since the model takes its mass and permittivity from the study in r²SCAN.", "The remaining notes are on the crystal's structure and ground state.", "r²SCAN puts Cu's and Ag's filled d levels too high, so such a compound's gap is typically 0.6 to 1.1 eV too narrow, and can close."], "caution": "Some of these results are doubtful; see the notes after them.", "values": {"host_band_gap_eV": 1.39, "stable_charges": [0, -1, -2], "transition_levels": [{"charges": "0/-1", "above_valence_band_eV": 0.04, "below_conduction_band_eV": 1.35, "kind": "shallow acceptor"}, {"charges": "-1/-2", "above_valence_band_eV": 0.17, "below_conduction_band_eV": 1.22, "kind": "shallow acceptor"}]}, "structure": {"cell": {"a": 8.054, "b": 8.074, "c": 6.76, "beta": 126.05}, "sites": [["Cu", "4b", 0, 0.2356, 0], ["Cd", "2a", 0.4869, 0, 0.4781], ["Ge", "2a", 0.9993, 0, 0.4831], ["Se", "2a", 0.6307, 0, 0.2102], ["Se", "4b", 0.1311, 0.2315, 0.757], ["S", "2a", 0.0929, 0, 0.2239]], "relaxed_in": "r²SCAN", "starting_structure": "a calculated one from the Open Quantum Materials Database"}, "ground_state": {"method": "r²SCAN", "program": "our DFT code", "energy_above_hull_meV_per_atom": 9, "magnetic_order": "none"}, "notes_on_the_results": {"notes": ["VASP then ran DD-RSH-CAM on two of the defect's structures and on the perfect cell, with the atoms held. Those are the states that were stable in r²SCAN or might become so, and the hybrid hasn't tested any other charge. The valence-band top is the perfect cell's highest level, moved by r²SCAN's step from its k-point to the true top, and the gap of 1.4 eV is DD-RSH-CAM's by our DFT code. DD-RSH-CAM's share of exact exchange falls from 100% at short range to 9% at long range, which is the inverse of the crystal's electronic permittivity, and is half way between at 0.4 Å. In our tests DD-RSH-CAM gives Cu₂O its measured gap, but makes those of CuCl, CuBr and CuI 0.5 to 0.8 eV too wide.", "As the Fermi level rises through the gap, the defect's charge goes from 0 to −1, then −2. (0/−1) is shallow: no deeper state of its hole was found, and a hydrogen-like model with a calculated band mass of 0.44 free-electron masses binds it by roughly 0.043 eV. (−1/−2) is shallow: no deeper state of its hole was found, and a hydrogen-like model with a calculated band mass of 0.44 free-electron masses binds it by roughly 0.17 eV. No positive state was found to be stable in the gap.", "Counting from the valence-band top, the study from r²SCAN's energies, in HSE06's gap of 1.0 eV, has (0/−1) shallow, about 0.043 eV from the valence-band top by a hydrogen-like model; (−1/−2) shallow, about 0.17 eV from the valence-band top by a hydrogen-like model.", "At a charge of −2, its nearest S (at first 2.57 Å away) moves about 0.1 Å inwards, and its 3 nearest Se (at first 2.65 Å away) move about 0.25 Å inwards.", "In DD-RSH-CAM some of the charge is in a band at a charge of −1, so that state is left out.", "These further numbers aren't settled. A state at a charge of −1 isn't counted, since some of the charge is in a band. If it is counted, then by DD-RSH-CAM's own states, at −1 and −2, (−1/−2) lies 0.56 eV above the valence-band top. The energy of so spread a hole depends on the cell. At its one k-point, the perfect crystal's highest filled level lies 0.14 eV below the valence-band top, and the hole gains up to 0.17 eV by exchange with itself."], "on_the_method": {"known_error": "This sort of defect wasn't checked systematically, but donors' levels deeper than 0.1 eV were 0.4 eV from measured ones on average, and anion vacancies' 0.2 eV."}}, "run_times": {"this_property": ["Our DFT code, r²SCAN DFPT permittivity and Born charges with their ground state (8 atoms, 245 k-points, 1,215-point k-mesh for the density and further k-points of its own for the field's response): 3.1 min on 16 vCPUs (AMD EPYC).", "Our DFT code, RPA@r²SCAN dielectric matrix at one q-point with its ground state (8 atoms, 4 k-points, 741 empty bands, 150 eV screening cutoff): 42 s on 16 vCPUs (AMD EPYC).", "Our DFT code, DD-RSH-CAM single point (8 atoms, 80 k-points): 2.3 min on 16 vCPUs (AMD EPYC).", "Our DFT code, DD-RSH-CAM's screened stand-in single point with band energies (8 atoms, 80 k-points, bands at 1 k-point): 1.9 min on 16 vCPUs (AMD EPYC).", "Our DFT code, r²SCAN single point (8 atoms, 60 k-points): 16 s on 4 vCPUs (Intel Xeon Platinum 8175M).", "Our DFT code, HSE06 single point with band energies (8 atoms, 80 k-points, bands at 1 k-point): 80 s on 16 vCPUs (AMD EPYC).", "Our DFT code, r²SCAN single point with band energies (8 atoms, 5×5×5 k-mesh, bands at 4 k-points): 15 s on 4 vCPUs (AMD EPYC).", "Our DFT code, r²SCAN DFPT permittivity and Born charges with their ground state (8 atoms, 48 k-points): 2.5 min on 16 vCPUs (AMD EPYC).", "Our DFT code, r²SCAN DFPT Γ-point phonons with their ground state (8 atoms, 48 k-points): 15 min on 16 vCPUs (AMD EPYC).", "pydefect, finite-size charge corrections, 9 runs: 2 s each on 4 vCPUs, summing to 18 s.", "Its runs, timed or not, include those on the perfect crystal, and the semilocal search for the defect's structures."]}}